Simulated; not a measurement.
{"formula": "Ba3Tb2P4S16", "space_group": "Pbcn", "property": "the gap in a hybrid that is tuned to an exact condition in this crystal", "method": {"name": "an optimally tuned hybrid, starting from the crystal as relaxed in r²SCAN", "program": "Our DFT code; Quantum ESPRESSO 7.5 and the patched development version 8.0dev_s227 for the tuning; Wannier90 4.0.3", "run_in": "an optimally tuned hybrid", "in_general": "It is a PBE-based variant of Wing et al.'s hybrid (arXiv:2012.03278). Exact exchange has a share 1/ε∞ at long range. At short range it is tuned until removing an electron from a valence Wannier function costs its level's depth. Elements beyond Ni bring spin–orbit coupling. On 16 simple solids' measured cells, ours missed measured gaps by 0.13 eV on average, 0.4 at worst, allowing for omitted zero-point motion. Quantum ESPRESSO gives the energies, Wannier90 the function, pydefect the images' term and our DFT code the bands. Our own scripts find the share and the function's level and spread, and take spin–orbit coupling and off-mesh edges from a simpler hybrid.", "caveats": ["With r²SCAN's permittivity in place of a hybrid's, this version's gaps lay 0.1 eV under the published method's on average in 16 solids, and 0.3 eV under at most.", "Our PAW files hold the 4f electrons of Tb in the core, as those of a trivalent ion, so its 4f moments and levels are left out unless a method treats that shell by name."]}, "notes": ["The crystal as relaxed in r²SCAN was calculated, with no atom moved, in a hybrid based on PBE whose share of exact exchange changes smoothly with the distance between electrons, from one value to another, and is half-way at 1.3 Å. That distance, set by a range parameter of 0.2 per bohr, is held fixed. Quantum ESPRESSO and Wannier90 tuned the share, and our DFT code gave the bands.", "The 4f electrons of Tb are held in the core, so this is the gap between the other bands, and any 4f level inside it is missed. The hybrid's stated error wasn't measured on such crystals.", "Our DFT code can't include spin–orbit coupling with that core."], "structure": {"cell": {"a": 19.291, "b": 10.359, "c": 12.725}, "sites": [["Ba", "4c", 0, 0.1171, 0.25], ["Ba", "8d", 0.2272, 0.2107, 0.6082], ["Tb", "8d", 0.0735, 0.372, 0.8875], ["P", "8d", 0.1028, 0.4956, 0.1399], ["P", "8d", 0.131, 0.0625, 0.9515], ["S", "8d", 0.017, 0.388, 0.0996], ["S", "8d", 0.0322, 0.1192, 0.9147], ["S", "8d", 0.0688, 0.3204, 0.6691], ["S", "8d", 0.1467, 0.0695, 0.1119], ["S", "8d", 0.1498, 0.1151, 0.3943], ["S", "8d", 0.152, 0.4342, 0.2691], ["S", "8d", 0.1677, 0.4945, 0.5147], ["S", "8d", 0.1918, 0.2076, 0.8865]], "relaxed_in": "r²SCAN", "starting_structure": "a measured one from the Crystallography Open Database"}, "values": {"band_gap_by_the_optimally_tuned_hybrid_in_eV": 4.23, "excess_of_the_least_direct_gap_over_the_band_gap_by_the_optimally_tuned_hybrid_in_eV": 0.01, "tuned_share_of_exact_exchange_at_short_range_in_%": 35.7, "spread_of_the_Wannier_function_that_it's_tuned_on_in_Å²": 2.16}, "notes_on_the_results": {"notes": ["At long range the share is 21.1%, the inverse of the electronic permittivity, which by perturbation theory in r²SCAN is 4.73, the mean of the principal values 4.59, 4.74 and 4.86.", "The share at short range was tuned on a Wannier function of the topmost isolated valence bands (44 per formula unit). Of the functions nearest to S, which make up 99% of the levels near the valence top, it had the highest mean level in a first trial. Its centre is at S, and its spread is 2.16 Å².", "In exact theory, taking an electron out of the highest filled level costs just that level's depth. A solid's bands are too spread out to show whether a hybrid obeys this, so it is asked of the function. In a cell of 100 atoms, with 0.28 eV added for the hole's periodic images, taking the electron out cost 0.16 eV more than the depth at a share of 28%, and 0.01 eV more than the depth at a share of 35%. A straight line through those gives the tuned share, 35.7%. An error of a tenth in the images' term would move that by 1.3 points.", "Band gap in the tuned hybrid, without spin–orbit coupling: 4.23 eV, indirect, from Γ to a point near k = (0.06, 0.19, 0.21). At their nearest, the two edges' k-points lie 0.16 Å⁻¹ apart. The least direct gap is 4.24 eV, at a point near k = (0, 0, 0.17). Here k is in the reciprocal axes of the conventional cell."]}, "run_times": {"this_calculation": ["Our DFT code, r²SCAN DFPT permittivity and Born charges with their ground state (100 atoms, 8 k-points, 48-point k-mesh for the field's response in a reduced basis): 54 min on 32 vCPUs (Intel Xeon).", "pydefect, image-charge correction: 1 s on 4 vCPUs (AMD EPYC).", "Our DFT code, PBE-based global hybrid single point with band energies (100 atoms, 2 k-points, bands at 2 k-points): 2.1 h on 32 vCPUs (Intel Xeon).", "Our DFT code, range-separated hybrid single point (100 atoms, 2 k-points): 25 min on 32 vCPUs (Intel Xeon)."]}}